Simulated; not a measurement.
{"formula": "Nd4GaSbS9", "space_group": "Aea2", "property": "Bader charges", "method": {"name": "r²SCAN, with Bader's analysis of the density", "program": "our DFT code", "known_error": "In our tests on ten compounds of lanthanides with 4f in the core, our DFT code's charge on the lanthanide was 0.03 to 0.08 e higher than VASP's, and no other element's differed by more."}, "notes": ["Sites are numbered by element in the order of the structure's list, and are given only where an element's atoms differ by 0.05 e or more.", "A Bader charge is not an oxidation state: in a salt it's usually smaller, and in an alloy it also counts how the atoms share the space.", "Our own script averages the atoms' charges, and gives any maximum of the density on a bond between two like atoms of a non-metal or metalloid to those atoms.", "The values leave out spin–orbit coupling.", "The remaining notes are on the crystal's structure and ground state.", "Nd is calculated as trivalent, with its 4f electrons held in the core, so their moment and levels are left out. Its PAW file is pslibrary's, regenerated with an added f projector that was set by agreement with VASP.", "The gap in r²SCAN is usually too narrow, but the 4f levels that are left out, above all Pr's and Tb's, can really lie inside a wide gap, and make the real one narrower still.", "The ground state leaves out spin–orbit coupling, which may narrow its gap."], "values": {"mean_charges_e": {"Nd": 1.97, "Ga": 1.34, "Sb": 1.22, "S": -1.16}, "charges_of_unlike_sites_e": {"S1": -1.3, "S2": -1.05, "S3": -1.15, "S4": -1.29, "S5": -0.94, "S6": -1.09, "S7": -1.16, "S8": -1.11, "S9": -1.27, "S10": -1.28}, "mean_basin_volumes_Å3": {"Nd": 18.9, "Ga": 12.3, "Sb": 22.8, "S": 27.4}}, "structure": {"cell": {"a": 13.83, "b": 14.256, "c": 14.488}, "sites": [["Nd", "8b", 0.1001, 0.173, 0], ["Nd", "8b", 0.1043, 0.1111, 0.4479], ["Nd", "8b", 0.1822, 0.1663, 0.7171], ["Nd", "8b", 0.1857, 0.3914, 0.4892], ["Ga", "8b", 0.0924, 0.3961, 0.2268], ["Sb", "8b", 0.1138, 0.4232, 0.763], ["S", "4a", 0, 0, 0.0058], ["S", "4a", 0, 0, 0.6395], ["S", "8b", 0.0049, 0.1914, 0.8204], ["S", "8b", 0.0693, 0.2529, 0.5749], ["S", "8b", 0.0798, 0.0917, 0.251], ["S", "8b", 0.1004, 0.4097, 0.932], ["S", "8b", 0.1878, 0.3045, 0.1329], ["S", "8b", 0.1998, 0.4857, 0.3113], ["S", "8b", 0.2463, 0.2336, 0.3842], ["S", "8b", 0.2521, 0.0582, 0.5693]], "relaxed_in": "r²SCAN", "starting_structure": "a measured one from the Crystallography Open Database"}, "ground_state": {"method": "r²SCAN", "program": "our DFT code", "energy_above_hull_meV_per_atom": 0, "magnetic_order_without_4f_moments": "none"}, "run_times": {"this_property": ["Our DFT code, r²SCAN single point with Bader charges (60 atoms, 32 k-points): 1.7 min on 16 vCPUs (Intel Xeon)."]}}